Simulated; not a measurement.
{"subject": "A step of wet etching: the In–As bond of In(OH)₂(H₂O)–AsH₂, attacked in water by HF, with 4 further water molecules", "context": "The cluster is a free molecule that stands for one site of InAs, with no lattice to hold it. A metal starts with at most four neighbours here, fewer than it has in many solids, and so may react far more easily than its film. Its levels include its uptake of water, which is taken to be fast, so they aren't like for like with a nonmetal's. It can take up only the case's own few waters, which it shares with any second metal, so it may still have too few. The etchant is met in dilute HF. Clusters and etchants are crossed systematically, so this needn't be a workable etch, and one step's rate isn't a film's etch rate.", "cluster_smiles": "[OH][In:1]([OH])(<-[OH2])[AsH2:2]", "etchant_smiles": "[FH:3]", "numbered_atoms": "1 is the centre, 2 leaves it, and 3 or an atom like it attacks. Protons on N, O, S and halogens are free to move, so the names are of the starting forms.", "total_charge": 0, "method": {"search": "A learned potential (OrbMol-v2), with a correction for the solvent that we fitted to DFT, searched at random for the complexes, intermediates and saddles, with protons passing directly or by way of the other molecules. It kept only paths on which the named etchant breaks the named bond, though a water may bind the centre too, and which leave the cluster's other bonds whole. So an attack by another of the molecules, on another bond or on a capping group may be faster. Most of that search ran on a quicker network that we taught to copy the potential, which then refined the lowest. A second search tried more of the waters on each metal, and other ways of sharing them and their protons, at the minima and saddles of the likelier paths, and a third did so again at those that then seemed to decide the barrier. DFT converged those that seemed clearly lower, and ωB97M-V chose among them. B3LYP-D4 binds each of a metal's ligands about 10 kJ/mol more weakly than ωB97M-V. That, and its liking for H₃O⁺, were then allowed for in choosing those forms, the paths and the side wells. All structures are closed shells, so no path by way of radicals, or of the solid's own electrons and holes, was searched.", "structures_and_vibrations": "B3LYP-D4 in PySCF, in a C-PCM continuum of water with SMD's radii (but at least 2 Å for metals), then converged the lowest candidates, followed each saddle downhill to both its ends by relaxations in short steps, and gave the vibrations, by differences of its forces. Its basis is def2-SVP on H to F, and def2-TZVP on heavier atoms without the main groups' f functions, with diffuse functions on N, chalcogens and halogens. Every structure, vibration and energy here is from DFT or beyond. ", "energies": "Final energies are single points by PySCF, in the def2-TZVPD basis with density fitting, in SMD's continuum of water at 25 °C, with SMD18's radii for Br and I and at least 2 Å for each metal. Elements past Kr have def2's scalar-relativistic core potentials, and there is no other relativity, no spin–orbit coupling and no counterpoise correction. The second continuum is C-PCM, with 1.2 times the van der Waals radii (1.32 Å for H, and at least 2.4 Å for metals) and no surface tensions. The values in a vacuum are on the same structures. There most ions with two or more negative charges don't bind their last electrons, which only the basis holds in. CCSD(T) is a composite estimate of its basis limit in a vacuum, with ωB97M-V's solvation energy added: Hartree–Fock in quadruple zeta, MP2's correlation extrapolated from triple and quadruple zeta (both by PySCF), and Psi4's DLPNO-CCSD(T) less its local MP2 in triple zeta, with its normal cut-offs, but for a tight one on pairs and looser ones on triples. The bases are jun-cc-pV(n+d)Z for H, B to F and Al to Cl, cc-pwCVnZ for the d block, and aug-cc-pwCVnZ less its highest diffuse shell for the heavier p block, with core potentials from Cu on. The d block's outer cores and the heavier p block's d shells are correlated, and other cores are frozen. On 14 small reactions of ours, the local approximation was 0.014 eV (0.6% of their mean size) from canonical CCSD(T) on average, and at most 0.04 eV (3%), and bound every complex a little too weakly.", "charges_and_bond_orders": "Charges, Wiberg's bond orders (both in intrinsic atomic orbitals) and frontier levels are ωB97M-V's in SMD. Atoms are numbered by their lines in that point's own structure, and angles are in degrees.", "free_energies": "A free energy adds to each method's energy the zero-point and thermal terms of a rigid rotor and harmonic oscillator, with Grimme's free-rotor entropy for soft modes, at 1 mol/L. Each state is the lowest arrangement that was found for it, with no symmetry number or entropy of conformers, so values are for one bond. Changes of conformer and of hydrogen bonds, the moves of protons away from an intermediate's centre or within the reactants' and products' complexes, and a metal's uptake of water are all taken to be fast.", "barriers_and_rates": "The barrier is the largest rise in free energy along the path, from the separate reactants, their complex, or any intermediate that is reached before that rise's top. B3LYP-D4, with estimated thermal terms, judges which minima off the path are so reached. But where such a minimum seemed deep enough to raise the barrier, and its way in lay within about 30 kJ/mol of that top, ωB97M-V at 25 °C settles it for all methods. Every method's barrier is along the path that is lowest by ωB97M-V, which needn't be its own lowest. Rates are Eyring's, with no tunnelling or recrossing. The continuum is that of pure water at 25 °C at every temperature, which is a rough stand-in for a hot or concentrated bath, and its own entropy is counted in the energy. Bringing molecules together costs a gas's entropy here, so a barrier from the separate reactants probably grows too fast with temperature, by roughly 15 kJ/mol in 100 K, and these rates give no reliable activation energy."}, "known_errors": "These calculations missed their check against measurements, in every method. On 31 measured rates of molecules in water, ωB97M-V's barriers are 13 kJ/mol (17%) off on average, which is over a hundredfold in rate. It orders 49 of 53 clearly different pairs of molecules' rates rightly, but its differences are about as far off as the measured ones are large. Against 19 etch rates of Si, Ge and their compounds, each taken as one site's barrier, it's 27 kJ/mol (30%) off, and orders only 16 of 21 clear pairs rightly, so it doesn't predict selectivities. Its 22 activation energies are 30 kJ/mol (51%) too low on average. No molecule tested an oxidation, fluoride's attack on Si, or any bond of Si or Ge but Si–O, and nothing tested HfO₂, ZrO₂, a low-k film or any III–V compound but AlN. For metals, ωB97M-V's barriers are 15 kJ/mol (29%) too low on average for eight exchanges on dissolved Al and Ga. Against nine etch rates of metals' oxides they are 44 (54%) too low, and order only 8 of 14 clear pairs rightly. In our own tests, three new searches in place of the one, with an earlier and less thorough way of following them up, moved 102 barriers by 4 kJ/mol (6%) on average, 13 of them by over 10, and by at most 26. Converging and vibrating the structures again in a triple-zeta basis on every atom moved 21 smaller cases' barriers by 1.2 kJ/mol (1.4%) on average, and by at most 4. The forces leave out the grid's response. Adding it, on a finer grid, moved 34 structures' free energies by 0.3 kJ/mol on average (0.4% of a typical barrier), and by at most 3.", "separate_reactants": {"about": "The zero of every level is the cluster alone at 1 mol/L, and the etchant together with its waters at 1 mol/L, each in the continuum. Its metal has taken up no more water there, so the other levels include any that it then binds.", "cluster": {"centre": "In2", "centre's_charge": 1.33, "centre's_neighbours": [{"atoms": "In2–As5", "group": "AsH₂, which leaves", "length_ang": 2.59, "bond_order": 0.94, "charge": -0.16}, {"atoms": "In2–O1", "group": "OH", "length_ang": 2.078, "bond_order": 0.55, "charge": -1.02, "hydrogen_bonds_accepted": 0, "angle_from_the_leaving_atom": 128}, {"atoms": "In2–O3", "group": "OH₂", "length_ang": 2.346, "bond_order": 0.23, "charge": -0.73, "hydrogen_bonds_accepted": 0, "angle_from_the_leaving_atom": 106}, {"atoms": "In2–O4", "group": "OH", "length_ang": 2.08, "bond_order": 0.55, "charge": -1.02, "hydrogen_bonds_accepted": 0, "angle_from_the_leaving_atom": 128}], "highest_filled_eV": -8.872, "lowest_empty_eV": 0.272}, "etchant_with_its_waters": {"molecules": "HF + 4 H₂O", "highest_filled_eV": -11.544, "imaginary_modes_counted_as_real_per_cm": ["13i"]}}, "mechanism": "binding first: the metal takes a new group, beside its waters or in place of one, and the bond breaks afterwards", "lowest_path_found": [{"point": "the reactants' complex", "molecules": "AsInH₉O₄⁺ + F⁻ + 3 H₂O", "free_energy_at_25_C_kJ_per_mol": {"ωB97M-V": -26.7, "PBE0-D3(BJ)": -25.8, "r²SCAN-D4": -35.9, "LC-ωPBE-D3(BJ)": -22.4, "ωB97M-V in C-PCM": -34.7}, "energy_without_thermal_terms_by_ωB97M-V_kJ_per_mol": -106.5, "centre": "In2", "centre's_charge": 1.3, "centre's_neighbours": [{"atoms": "In2–As5", "group": "AsH₂, which leaves", "length_ang": 2.584, "bond_order": 0.98, "charge": -0.14}, {"atoms": "In2–O1", "group": "OH", "length_ang": 2.091, "bond_order": 0.51, "charge": -0.94, "hydrogen_bonds_accepted": 1, "angle_from_the_leaving_atom": 139}, {"atoms": "In2–O3", "group": "OH₂", "length_ang": 2.229, "bond_order": 0.33, "charge": -0.77, "hydrogen_bonds_accepted": 0, "angle_from_the_leaving_atom": 118}, {"atoms": "In2–O4", "group": "OH₂", "length_ang": 2.396, "bond_order": 0.23, "charge": -0.74, "hydrogen_bonds_accepted": 0, "angle_from_the_leaving_atom": 97}, {"atoms": "In2–O7", "group": "OH₂", "length_ang": 2.368, "bond_order": 0.25, "charge": -0.76, "hydrogen_bonds_accepted": 0, "angle_from_the_leaving_atom": 100}]}, {"point": "held point 1", "what": "No lower saddle was found for this part, in which In2–F6 forms. In its place this is the structure relaxed with In2–F6 held apart, from which DFT falls to the bonded side when it's let go.", "force_left_on_that_bond_eV_per_ang": 0.02, "free_energy_at_25_C_kJ_per_mol": {"ωB97M-V": 15.7, "PBE0-D3(BJ)": 10.6, "r²SCAN-D4": 8.0, "LC-ωPBE-D3(BJ)": 15.4, "ωB97M-V in C-PCM": 8.6}, "energy_without_thermal_terms_by_ωB97M-V_kJ_per_mol": -53.3, "centre": "In2", "centre's_charge": 1.29, "centre's_neighbours": [{"atoms": "In2–As5", "group": "AsH₂, which leaves", "length_ang": 2.582, "bond_order": 0.98, "charge": -0.12}, {"atoms": "In2–O1", "group": "OH", "length_ang": 2.088, "bond_order": 0.53, "charge": -0.94, "hydrogen_bonds_accepted": 1, "angle_from_the_leaving_atom": 130}, {"atoms": "In2–O3", "group": "OH", "length_ang": 2.12, "bond_order": 0.46, "charge": -0.91, "hydrogen_bonds_accepted": 2, "angle_from_the_leaving_atom": 124}, {"atoms": "In2–O4", "group": "OH₂", "length_ang": 2.296, "bond_order": 0.27, "charge": -0.74, "hydrogen_bonds_accepted": 0, "angle_from_the_leaving_atom": 110}, {"atoms": "In2–F6", "group": "FH", "length_ang": 3.589, "bond_order": 0.03, "charge": -0.58, "hydrogen_bonds_accepted": 0, "angle_from_the_leaving_atom": 78}]}, {"point": "intermediate 1", "what": "an intermediate with the bond whole, and a new group other than water on the metal", "molecules": "AsInH₇O₃F + 4 H₂O", "free_energy_at_25_C_kJ_per_mol": {"ωB97M-V": 3.9, "PBE0-D3(BJ)": 0.4, "r²SCAN-D4": -8.4, "LC-ωPBE-D3(BJ)": 4.4, "ωB97M-V in C-PCM": -7.0}, "energy_without_thermal_terms_by_ωB97M-V_kJ_per_mol": -64.8, "centre": "In2", "centre's_charge": 1.29, "centre's_neighbours": [{"atoms": "In2–As5", "group": "AsH₂, which leaves", "length_ang": 2.587, "bond_order": 0.95, "charge": -0.16}, {"atoms": "In2–O1", "group": "OH", "length_ang": 2.095, "bond_order": 0.51, "charge": -0.94, "hydrogen_bonds_accepted": 1, "angle_from_the_leaving_atom": 136}, {"atoms": "In2–O3", "group": "OH", "length_ang": 2.125, "bond_order": 0.45, "charge": -0.89, "hydrogen_bonds_accepted": 2, "angle_from_the_leaving_atom": 119}, {"atoms": "In2–O4", "group": "OH₂", "length_ang": 2.34, "bond_order": 0.26, "charge": -0.77, "hydrogen_bonds_accepted": 0, "angle_from_the_leaving_atom": 101}, {"atoms": "In2–F6", "group": "FH", "length_ang": 2.581, "bond_order": 0.14, "charge": -0.55, "hydrogen_bonds_accepted": 0, "angle_from_the_leaving_atom": 89}]}, {"point": "saddle 1", "what": "Between the two ends of its descents, H20 moves from F6 to O8, H24 moves from O10 to As5 and H25 moves from O8 to O10.", "unstable_mode_per_cm": "1077i", "that_mode_mostly_changes": ["O10–H24", "As5–H24"], "free_energy_at_25_C_kJ_per_mol": {"ωB97M-V": 62.3, "PBE0-D3(BJ)": 55.8, "r²SCAN-D4": 42.8, "LC-ωPBE-D3(BJ)": 49.7, "ωB97M-V in C-PCM": 60.5}, "energy_without_thermal_terms_by_ωB97M-V_kJ_per_mol": 3.4, "centre": "In2", "centre's_charge": 1.41, "centre's_neighbours": [{"atoms": "In2–As5", "group": "AsH₃, which leaves", "length_ang": 2.606, "bond_order": 0.73, "charge": 0.04}, {"atoms": "In2–O1", "group": "OH", "length_ang": 2.097, "bond_order": 0.51, "charge": -0.95, "hydrogen_bonds_accepted": 1, "angle_from_the_leaving_atom": 123}, {"atoms": "In2–O3", "group": "OH", "length_ang": 2.1, "bond_order": 0.5, "charge": -0.95, "hydrogen_bonds_accepted": 1, "angle_from_the_leaving_atom": 123}, {"atoms": "In2–O4", "group": "OH₂", "length_ang": 2.398, "bond_order": 0.23, "charge": -0.77, "hydrogen_bonds_accepted": 0, "angle_from_the_leaving_atom": 93}, {"atoms": "In2–F6", "group": "F", "length_ang": 2.17, "bond_order": 0.33, "charge": -0.69, "hydrogen_bonds_accepted": 1, "angle_from_the_leaving_atom": 96}], "other_changing_bonds": [{"atoms": "As5–H24", "length_ang": 1.716, "bond_order": 0.6}, {"atoms": "O10–H24", "length_ang": 1.313, "bond_order": 0.33}], "other_imaginary_modes_counted_as_real_per_cm": ["12i"]}, {"point": "intermediate 2", "what": "an intermediate with the bond whole, and a new group other than water on the metal", "molecules": "AsInH₉O₄F + 3 H₂O", "free_energy_at_25_C_kJ_per_mol": {"ωB97M-V": 6.7, "PBE0-D3(BJ)": 21.0, "r²SCAN-D4": 0.4, "LC-ωPBE-D3(BJ)": -1.1, "ωB97M-V in C-PCM": 3.8}, "energy_without_thermal_terms_by_ωB97M-V_kJ_per_mol": -62.1, "centre": "In2", "centre's_charge": 1.48, "centre's_neighbours": [{"atoms": "In2–As5", "group": "AsH₃, which leaves", "length_ang": 2.804, "bond_order": 0.45, "charge": 0.27}, {"atoms": "In2–O1", "group": "OH", "length_ang": 2.114, "bond_order": 0.49, "charge": -0.95, "hydrogen_bonds_accepted": 1, "angle_from_the_leaving_atom": 87}, {"atoms": "In2–O3", "group": "OH", "length_ang": 2.144, "bond_order": 0.43, "charge": -0.9, "hydrogen_bonds_accepted": 2, "angle_from_the_leaving_atom": 85}, {"atoms": "In2–O4", "group": "OH₂", "length_ang": 2.31, "bond_order": 0.26, "charge": -0.76, "hydrogen_bonds_accepted": 0, "angle_from_the_leaving_atom": 90}, {"atoms": "In2–F6", "group": "F", "length_ang": 2.086, "bond_order": 0.42, "charge": -0.73, "hydrogen_bonds_accepted": 0, "angle_from_the_leaving_atom": 176}, {"atoms": "In2–O10", "group": "OH₂", "length_ang": 2.327, "bond_order": 0.25, "charge": -0.74, "hydrogen_bonds_accepted": 0, "angle_from_the_leaving_atom": 86}], "imaginary_modes_counted_as_real_per_cm": ["30i"]}, {"point": "saddle 2", "what": "Between the two ends of its descents, In2–As5 breaks.", "unstable_mode_per_cm": "53i", "that_mode_mostly_changes": ["In2–As5"], "free_energy_at_25_C_kJ_per_mol": {"ωB97M-V": 12.9, "PBE0-D3(BJ)": 31.2, "r²SCAN-D4": 10.3, "LC-ωPBE-D3(BJ)": 12.1, "ωB97M-V in C-PCM": 8.6}, "energy_without_thermal_terms_by_ωB97M-V_kJ_per_mol": -52.6, "centre": "In2", "centre's_charge": 1.59, "centre's_neighbours": [{"atoms": "In2–As5", "group": "AsH₃, which leaves", "length_ang": 3.657, "bond_order": 0.12, "charge": 0.15}, {"atoms": "In2–O1", "group": "OH", "length_ang": 2.077, "bond_order": 0.54, "charge": -0.95, "hydrogen_bonds_accepted": 1, "angle_from_the_leaving_atom": 172}, {"atoms": "In2–O3", "group": "OH", "length_ang": 2.073, "bond_order": 0.53, "charge": -0.94, "hydrogen_bonds_accepted": 1, "angle_from_the_leaving_atom": 70}, {"atoms": "In2–O4", "group": "OH₂", "length_ang": 2.28, "bond_order": 0.28, "charge": -0.73, "hydrogen_bonds_accepted": 0, "angle_from_the_leaving_atom": 86}, {"atoms": "In2–F6", "group": "F", "length_ang": 2.074, "bond_order": 0.41, "charge": -0.68, "hydrogen_bonds_accepted": 1, "angle_from_the_leaving_atom": 71}, {"atoms": "In2–O7", "group": "OH₂", "length_ang": 2.271, "bond_order": 0.29, "charge": -0.75, "hydrogen_bonds_accepted": 0, "angle_from_the_leaving_atom": 81}]}, {"point": "the products' complex", "molecules": "InH₈O₅F + AsH₃ + 2 H₂O", "free_energy_at_25_C_kJ_per_mol": {"ωB97M-V": 3.3, "PBE0-D3(BJ)": 26.2, "r²SCAN-D4": 1.4, "LC-ωPBE-D3(BJ)": 4.3, "ωB97M-V in C-PCM": -4.0}, "energy_without_thermal_terms_by_ωB97M-V_kJ_per_mol": -54.3, "centre": "In2", "centre's_charge": 1.58, "centre's_neighbours": [{"atoms": "In2–As5", "group": "AsH₃, which leaves", "length_ang": 4.375, "bond_order": 0, "charge": 0.13}, {"atoms": "In2–O1", "group": "OH", "length_ang": 2.1, "bond_order": 0.5, "charge": -0.95, "hydrogen_bonds_accepted": 1}, {"atoms": "In2–O3", "group": "OH", "length_ang": 2.097, "bond_order": 0.5, "charge": -0.95, "hydrogen_bonds_accepted": 1}, {"atoms": "In2–O4", "group": "OH₂", "length_ang": 2.288, "bond_order": 0.27, "charge": -0.74, "hydrogen_bonds_accepted": 0}, {"atoms": "In2–F6", "group": "F", "length_ang": 2.087, "bond_order": 0.42, "charge": -0.74, "hydrogen_bonds_accepted": 0}, {"atoms": "In2–O7", "group": "OH₂", "length_ang": 2.309, "bond_order": 0.26, "charge": -0.74, "hydrogen_bonds_accepted": 0}, {"atoms": "In2–O9", "group": "OH₂", "length_ang": 2.345, "bond_order": 0.22, "charge": -0.72, "hydrogen_bonds_accepted": 0}], "imaginary_modes_counted_as_real_per_cm": ["10i"]}], "barrier": {"at_25_C_kJ_per_mol": {"ωB97M-V": 100.5, "PBE0-D3(BJ)": 98.9, "r²SCAN-D4": 88.1, "LC-ωPBE-D3(BJ)": 86.4, "ωB97M-V in C-PCM": 106.8}, "range_over_the_methods_kJ_per_mol": 20.4, "that_range_as_percent_of_ωB97M-V's_barrier": 20, "by_ωB97M-V_it_runs": "from intermediate 3, a side well that is reached more easily than that top, to saddle 1", "its_parts_by_ωB97M-V_kJ_per_mol": {"energy_in_a_vacuum": 141.4, "the_continuum": -28.0, "zero_point_energy": -15.4, "thermal_enthalpy": -1.8, "minus_T_times_entropy": 4.2}, "the_same_rise_by_the_structures'_B3LYP-D4_kJ_per_mol": 106.4}, "rates": [{"celsius": 25, "barrier_by_ωB97M-V_kJ_per_mol": 100.5, "log10_of_the_rate_per_second_with_1_mol_per_L_of_etchant": {"ωB97M-V": -4.8, "PBE0-D3(BJ)": -4.5, "r²SCAN-D4": -2.6, "LC-ωPBE-D3(BJ)": -2.4, "ωB97M-V in C-PCM": -5.9}}, {"celsius": 80, "barrier_by_ωB97M-V_kJ_per_mol": 100.9, "log10_of_the_rate_per_second_with_1_mol_per_L_of_etchant": {"ωB97M-V": -2.1, "PBE0-D3(BJ)": -1.8, "r²SCAN-D4": -0.2, "LC-ωPBE-D3(BJ)": 0.0, "ωB97M-V in C-PCM": -3.0}}], "another_path": {"mechanism": "binding first: the metal takes a new group, beside its waters or in place of one, and the bond breaks afterwards", "points": ["the reactants' complex", {"point": "saddle 3", "what": "Between the two ends of its descents, In2–F6 forms.", "unstable_mode_per_cm": "90i", "that_mode_mostly_changes": ["In2–F6"], "free_energy_at_25_C_kJ_per_mol": {"ωB97M-V": -12.9, "PBE0-D3(BJ)": -3.5, "r²SCAN-D4": -20.2, "LC-ωPBE-D3(BJ)": -4.6, "ωB97M-V in C-PCM": -22.6}, "energy_without_thermal_terms_by_ωB97M-V_kJ_per_mol": -92.2, "centre": "In2", "centre's_charge": 1.29, "centre's_neighbours": [{"atoms": "In2–As5", "group": "AsH₂, which leaves", "length_ang": 2.594, "bond_order": 0.94, "charge": -0.16}, {"atoms": "In2–O1", "group": "OH", "length_ang": 2.109, "bond_order": 0.49, "charge": -0.96, "hydrogen_bonds_accepted": 1, "angle_from_the_leaving_atom": 130}, {"atoms": "In2–O3", "group": "OH₂", "length_ang": 2.305, "bond_order": 0.26, "charge": -0.73, "hydrogen_bonds_accepted": 0, "angle_from_the_leaving_atom": 146}, {"atoms": "In2–F6", "group": "F", "length_ang": 2.648, "bond_order": 0.13, "charge": -0.68, "hydrogen_bonds_accepted": 3, "angle_from_the_leaving_atom": 85}, {"atoms": "In2–O7", "group": "OH₂", "length_ang": 2.349, "bond_order": 0.25, "charge": -0.76, "hydrogen_bonds_accepted": 0, "angle_from_the_leaving_atom": 101}, {"atoms": "In2–O8", "group": "OH₂", "length_ang": 2.376, "bond_order": 0.23, "charge": -0.75, "hydrogen_bonds_accepted": 0, "angle_from_the_leaving_atom": 94}]}, {"point": "intermediate 3", "what": "an intermediate with the bond whole, and a new group other than water on the metal", "molecules": "AsInH₅O₂F + 5 H₂O", "free_energy_at_25_C_kJ_per_mol": {"ωB97M-V": -38.1, "PBE0-D3(BJ)": -43.0, "r²SCAN-D4": -45.3, "LC-ωPBE-D3(BJ)": -36.8, "ωB97M-V in C-PCM": -46.4}, "energy_without_thermal_terms_by_ωB97M-V_kJ_per_mol": -110.0, "centre": "In2", "centre's_charge": 1.33, "centre's_neighbours": [{"atoms": "In2–As5", "group": "AsH₂, which leaves", "length_ang": 2.582, "bond_order": 0.99, "charge": -0.11}, {"atoms": "In2–O3", "group": "OH₂", "length_ang": 2.202, "bond_order": 0.34, "charge": -0.77, "hydrogen_bonds_accepted": 0, "angle_from_the_leaving_atom": 117}, {"atoms": "In2–O4", "group": "OH", "length_ang": 2.101, "bond_order": 0.48, "charge": -0.89, "hydrogen_bonds_accepted": 2, "angle_from_the_leaving_atom": 127}, {"atoms": "In2–F6", "group": "F", "length_ang": 2.091, "bond_order": 0.4, "charge": -0.67, "hydrogen_bonds_accepted": 1, "angle_from_the_leaving_atom": 118}]}, {"point": "saddle 4", "what": "Between the two ends of its descents, H24 moves from O10 to As5 and H25 moves from O9 to O10.", "unstable_mode_per_cm": "1083i", "that_mode_mostly_changes": ["O10–H24", "As5–H24"], "free_energy_at_25_C_kJ_per_mol": {"ωB97M-V": 62.4, "PBE0-D3(BJ)": 54.4, "r²SCAN-D4": 41.6, "LC-ωPBE-D3(BJ)": 48.7, "ωB97M-V in C-PCM": 62.0}, "energy_without_thermal_terms_by_ωB97M-V_kJ_per_mol": 0.7, "centre": "In2", "centre's_charge": 1.41, "centre's_neighbours": [{"atoms": "In2–As5", "group": "AsH₃, which leaves", "length_ang": 2.608, "bond_order": 0.73, "charge": 0.04}, {"atoms": "In2–O1", "group": "OH", "length_ang": 2.095, "bond_order": 0.52, "charge": -0.94, "hydrogen_bonds_accepted": 1, "angle_from_the_leaving_atom": 126}, {"atoms": "In2–O3", "group": "OH", "length_ang": 2.094, "bond_order": 0.5, "charge": -0.95, "hydrogen_bonds_accepted": 1, "angle_from_the_leaving_atom": 120}, {"atoms": "In2–O4", "group": "OH₂", "length_ang": 2.428, "bond_order": 0.21, "charge": -0.75, "hydrogen_bonds_accepted": 0, "angle_from_the_leaving_atom": 93}, {"atoms": "In2–F6", "group": "F", "length_ang": 2.156, "bond_order": 0.34, "charge": -0.7, "hydrogen_bonds_accepted": 1, "angle_from_the_leaving_atom": 95}], "other_changing_bonds": [{"atoms": "As5–H24", "length_ang": 1.708, "bond_order": 0.61}, {"atoms": "O9–H25", "length_ang": 1.566, "bond_order": 0.18}, {"atoms": "O10–H24", "length_ang": 1.326, "bond_order": 0.32}, {"atoms": "O10–H25", "length_ang": 1.025, "bond_order": 0.66}]}, "intermediate 2", "saddle 2", "the products' complex"], "barrier_at_25_C_kJ_per_mol": {"ωB97M-V": 100.5, "PBE0-D3(BJ)": 97.4, "r²SCAN-D4": 86.9, "LC-ωPBE-D3(BJ)": 85.4, "ωB97M-V in C-PCM": 108.4}}, "net_reaction": {"about": "That bond's reaction with the neutral reagent, between separate molecules in the continuum with no explicit water, each at 1 mol/L but for water, which is pure. Against eight measured equilibria, ωB97M-V's net reactions are 28 kJ/mol (109%) too favourable for the four in which HF replaces a borate's OH, and 6 (47%) off on average for the rest. Against the NBS tables (Wagman et al., J. Phys. Chem. Ref. Data 11, Suppl. 2, 1982), ωB97M-V in SMD hydrates a lone HF 14 kJ/mol (43%) too weakly, and a water 4 kJ/mol (16%) too strongly, which by itself makes the side with HF too high.", "smiles": "F + [OH][In]([OH])(<-[OH2])[AsH2] >> [AsH3] + [OH][In]([OH])(<-[OH2])[F]", "free_energy_at_25_C_kJ_per_mol": {"ωB97M-V": -2.2, "PBE0-D3(BJ)": 9.6, "r²SCAN-D4": -1.9, "LC-ωPBE-D3(BJ)": -8.7, "CCSD(T)": 0.4, "ωB97M-V in C-PCM": 1.5}, "energy_without_thermal_terms_by_ωB97M-V_kJ_per_mol": 9.4}, "other_saddles_or_held_points": {"about": "These are the structures' own B3LYP-D4 energies, with no thermal terms, above the reactants' complex. None is on the paths above.", "list": [{"between": ["intermediate 2", "an intermediate with the bond whole, and no new group other than water on the metal"], "is_a_saddle": true, "energy_kJ_per_mol": 83.5, "changing_bonds_ang": ["In–F 2.97"]}, {"between": ["the reactants' complex", "an intermediate with the bond whole, and no new group other than water on the metal"], "is_a_saddle": true, "energy_kJ_per_mol": 107.1, "changing_bonds_ang": ["As–H 1.64", "O–H 1.43"]}]}, "starts_in_the_search": 8825, "series": ["In(OH)₂(H₂O) bound to an element of group V, in which what changes is the group that leaves", "M(OH)₂(H₂O)–AsH₂, in which what changes is the element M", "In(OH)₂(H₂O)–AsH₂ with each etchant"], "structures_ang": {"the separate cluster": ["O -0.539 2.284 -0.703", "In -0.107 0.570 0.389", "O -0.529 -0.839 -1.438", "O -1.982 0.349 1.265", "As 2.180 -0.184 1.342", "H 0.273 2.638 -1.095", "H -0.407 -1.780 -1.226", "H -1.444 -0.767 -1.762", "H -1.946 -0.334 1.951", "H 2.767 -0.292 -0.064", "H 1.734 -1.646 1.341"], "the reactants' complex": ["O 0.914 1.152 1.036", "In -0.575 -0.279 1.359", "O -0.919 -1.095 -0.687", "O 1.190 -1.897 1.275", "As -1.870 -1.349 3.323", "F -2.330 0.740 -1.787", "O -2.149 1.350 0.667", "O 1.245 -0.802 -2.250", "O 2.836 -0.216 -0.069", "O -0.086 1.547 -2.868", "H 0.541 1.910 0.561", "H -1.526 -0.464 -1.183", "H -2.317 1.200 -0.318", "H 1.965 -1.456 0.844", "H -0.609 -1.423 4.182", "H -2.253 0.020 3.880", "H -0.078 -1.095 -1.229", "H 1.942 -0.572 -1.595", "H 1.484 -2.133 2.169", "H -3.002 1.214 1.109", "H 0.883 0.063 -2.558", "H 3.733 0.096 0.117", "H 2.194 0.451 0.334", "H -0.978 1.288 -2.508", "H -0.235 1.751 -3.803"], "held point 1": ["O -1.429 0.401 -2.063", "In -0.299 0.874 -0.373", "O 0.287 -1.098 0.138", "O 1.651 1.164 -1.549", "As -0.598 2.768 1.356", "F -2.970 -0.403 1.657", "O -1.410 -0.087 3.518", "O 1.920 -1.442 -2.020", "O -0.115 -1.060 -3.855", "O 0.995 -0.871 2.681", "H -1.874 1.188 -2.415", "H -0.485 -1.685 0.129", "H 1.947 0.239 -1.799", "H 2.363 1.544 -1.009", "H 0.716 2.379 2.031", "H 0.095 3.766 0.430", "H -0.488 -0.380 3.256", "H -2.328 -0.285 2.418", "H -1.658 -0.638 4.277", "H 1.253 -1.433 -2.748", "H 1.360 -1.505 -1.202", "H -0.654 -0.505 -3.216", "H -0.676 -1.820 -4.068", "H 1.618 -0.129 2.720", "H 0.778 -0.980 1.706"], "intermediate 1": ["O -1.574 1.366 -1.348", "In -0.065 0.655 -0.080", "O -0.448 -1.434 -0.031", "O 1.333 0.341 -1.931", "As 1.577 1.677 1.638", "F -1.938 0.783 1.691", "O -0.437 1.361 -3.734", "O 1.304 -2.384 -1.790", "O 0.126 -2.296 2.399", "O -0.858 -0.171 3.601", "H -1.941 2.197 -1.010", "H -1.374 -1.620 -0.248", "H 0.826 0.675 -2.715", "H 1.422 -0.638 -2.054", "H 2.223 2.577 0.586", "H 0.579 2.757 2.049", "H -1.480 0.390 2.545", "H -0.221 2.260 -4.023", "H -0.958 1.470 -2.882", "H 0.582 -2.155 -1.134", "H 0.857 -2.842 -2.517", "H -0.075 -2.011 1.454", "H 1.091 -2.372 2.446", "H -0.128 0.413 3.866", "H -0.421 -0.997 3.223"], "saddle 1": ["O -0.211 1.463 1.848", "In -0.059 -0.074 0.429", "O -0.185 -1.995 1.268", "O -2.452 -0.097 0.588", "As -0.108 0.378 -2.136", "F 2.104 -0.095 0.602", "O -2.599 -2.844 0.660", "O 3.768 1.061 -0.991", "O -2.515 1.106 3.062", "O 2.547 1.255 -3.282", "H 0.628 1.557 2.324", "H 0.604 -2.511 1.045", "H -2.708 -1.050 0.622", "H -2.674 0.278 1.476", "H -1.256 1.322 -2.383", "H -0.673 -0.871 -2.760", "H 2.870 0.572 -3.895", "H -3.010 -3.229 1.448", "H -1.644 -2.664 0.917", "H 3.137 0.598 -0.365", "H 4.576 0.527 -0.991", "H -2.989 1.950 3.105", "H -1.597 1.330 2.721", "H 1.355 0.876 -2.884", "H 3.092 1.158 -2.428"], "intermediate 2": ["O -1.862 1.660 -0.640", "In -0.922 -0.156 -0.104", "O 0.279 -1.842 0.456", "O 0.077 -0.245 -2.185", "As 1.205 1.386 0.877", "F -2.518 -1.352 -0.715", "O -0.245 2.423 -2.602", "O 2.343 -1.395 -1.182", "O 0.083 -1.672 3.096", "O -1.785 -0.048 2.054", "H -2.757 1.474 -0.963", "H -0.169 -2.659 0.188", "H 0.999 -0.573 -2.037", "H 0.132 0.690 -2.507", "H 2.169 0.741 1.838", "H 2.192 1.947 -0.114", "H -2.670 -0.442 2.122", "H -0.745 2.667 -3.395", "H -0.934 2.246 -1.892", "H 1.652 -1.675 -0.515", "H 2.647 -2.213 -1.602", "H 0.279 -1.808 2.120", "H 0.839 -1.176 3.444", "H 0.897 2.643 1.649", "H -1.186 -0.620 2.611"], "saddle 2": ["O 2.059 -1.718 1.174", "In 0.505 -0.476 0.577", "O 0.426 1.400 1.455", "O -1.036 -1.117 2.129", "As -2.189 1.475 -0.943", "F -0.558 -1.706 -0.712", "O 1.626 0.315 -1.233", "O 0.019 -0.787 -3.143", "O 3.878 -1.061 -0.659", "O -1.916 1.337 2.701", "H 2.289 -1.559 2.103", "H 0.576 2.075 0.776", "H -1.692 -1.742 1.779", "H -1.541 -0.301 2.413", "H -3.110 1.737 -2.131", "H -3.297 0.846 -0.106", "H -2.621 1.598 2.088", "H 1.162 0.015 -2.058", "H 2.513 -0.137 -1.222", "H -0.658 -0.142 -3.400", "H -0.341 -1.218 -2.331", "H 4.074 -1.833 -1.210", "H 3.305 -1.403 0.087", "H -1.065 1.539 2.215", "H -2.408 2.862 -0.348"], "the products' complex": ["O 1.106 -2.334 0.248", "In 0.052 -0.521 0.349", "O -0.650 1.411 0.766", "O 1.474 0.342 -1.221", "As -0.882 2.096 -3.031", "F -1.450 -1.041 -1.002", "O -1.187 -1.333 2.120", "O 2.504 -2.022 -1.971", "O 1.723 0.042 1.896", "O -2.136 1.042 2.899", "H 2.028 -2.275 -1.122", "H -1.057 1.782 -0.031", "H 0.968 0.831 -1.904", "H 1.931 -0.417 -1.677", "H -1.962 2.539 -2.053", "H -0.937 3.385 -3.839", "H -1.652 1.317 2.059", "H -1.618 -0.550 2.567", "H -0.646 -1.771 2.797", "H 0.477 -3.069 0.194", "H 3.449 -2.131 -1.783", "H 1.495 0.819 2.433", "H 1.911 -0.667 2.533", "H -3.079 1.165 2.710", "H -1.861 1.361 -3.936"], "saddle 3": ["O 1.001 -2.306 0.733", "In 0.344 -0.674 -0.430", "O 0.820 0.554 1.462", "O 2.056 2.462 -1.674", "As -0.332 -0.597 -2.933", "F -0.154 1.927 -0.433", "O -1.754 -0.855 0.613", "O 2.596 -0.039 -0.842", "O -2.592 1.715 0.419", "O -0.522 -1.826 2.868", "H 0.821 -3.139 0.271", "H 0.444 1.387 1.083", "H -2.179 0.042 0.639", "H 1.898 2.486 -2.630", "H -1.806 -0.406 -2.583", "H -0.480 -2.116 -3.004", "H 3.135 0.007 -0.036", "H 2.546 0.896 -1.188", "H 1.156 2.349 -1.259", "H -1.562 -1.127 1.542", "H 0.249 0.291 2.204", "H -3.227 1.836 -0.302", "H -1.698 1.901 0.022", "H 0.090 -2.148 2.142", "H -0.850 -2.620 3.313"], "intermediate 3": ["O 0.307 2.653 2.731", "In 0.442 -1.233 1.054", "O -1.370 -0.079 0.569", "O 1.528 -0.618 -0.636", "As 0.090 -3.648 1.898", "F 1.148 0.177 2.427", "O 1.405 1.945 -1.366", "O -2.333 -1.054 -1.716", "O 0.133 -1.363 -2.800", "O -0.785 2.469 0.203", "H 1.084 3.226 2.811", "H -1.182 0.900 0.409", "H 0.698 -1.082 -2.024", "H 2.412 -1.016 -0.643", "H -0.775 -3.961 0.678", "H -1.117 -3.208 2.724", "H 0.667 1.733 2.661", "H 1.521 0.995 -1.079", "H 2.204 2.402 -1.062", "H -2.726 -1.933 -1.608", "H -1.789 -0.433 -0.269", "H -1.467 -1.208 -2.180", "H 0.305 -0.707 -3.492", "H -0.409 2.668 1.094", "H 0.007 2.378 -0.383"], "saddle 4": ["O -1.377 -0.309 -2.578", "In -0.260 -0.221 -0.808", "O 0.827 -1.973 -0.439", "O 1.547 0.364 -2.319", "As 0.117 1.893 0.672", "F -1.892 -0.982 0.378", "O 1.367 -2.190 2.146", "O -0.098 1.198 -4.304", "O -1.079 -1.178 2.872", "O -0.507 1.250 3.555", "H -2.319 -0.189 -2.386", "H 1.641 -1.957 -0.963", "H 2.080 1.079 -1.937", "H 1.117 0.751 -3.127", "H 1.509 2.396 0.392", "H -0.688 3.005 0.055", "H -1.316 1.711 3.837", "H 1.500 -3.131 2.334", "H 1.202 -2.139 1.154", "H -0.008 0.725 -5.144", "H -0.714 0.636 -3.742", "H -0.193 -1.592 2.715", "H -1.458 -1.104 1.955", "H -0.218 1.673 2.333", "H -0.779 0.283 3.348"]}, "run_times": ["search by a learned potential (OrbMol-v2) plus a model of solvation (25 atoms): 913 s on 32 vCPUs (AMD EPYC).", "convergence of saddles, with the descents to their ends, by B3LYP-D4 in C-PCM water, in PySCF, 8 runs (25 atoms): 503 to 999 s each on 8 vCPUs (AMD EPYC, Intel Xeon).", "relaxation of the lowest candidates by B3LYP-D4 in C-PCM water, in PySCF, 8 runs (25 atoms): 174 to 607 s each on 8 vCPUs (AMD EPYC, Intel Xeon).", "search by a learned potential (OrbMol-v2) plus a model of solvation, 5 runs (11 to 25 atoms): 110 to 1,682 s each on 16 vCPUs (AMD EPYC, Intel Xeon).", "vibrations by B3LYP-D4 in C-PCM water, in PySCF, 12 runs (25 atoms): 647 to 1,257 s each on 16 vCPUs (AMD EPYC, Intel Xeon).", "def2-TZVPD single points in PySCF, in four functionals in SMD water, and in ωB97M-V also in C-PCM and a vacuum, 21 runs (2 to 25 atoms): 11 to 1,322 s each on 4 vCPUs (AMD EPYC, Intel Xeon).", "relaxation of the lowest candidates by B3LYP-D4 in C-PCM water, in PySCF, 7 runs (2 to 14 atoms): 12 to 184 s each on 4 vCPUs (AMD EPYC, Intel Xeon).", "vibrations by B3LYP-D4 in C-PCM water, in PySCF, 6 runs (2 to 14 atoms): 7 to 252 s each on 4 vCPUs (AMD EPYC).", "search by a learned potential (OrbMol-v2) plus a model of solvation, 3 runs (2 to 9 atoms): 11 to 129 s each on 4 vCPUs (AMD EPYC)."]}